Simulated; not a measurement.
{"formula": "C22H34N2Ni2O20", "space_group": "P-1", "property": "magnetic ordering temperature, exchange couplings and magnons", "method": {"name": "r²SCAN+rVV10 fit to collinear orders' energies, with a classical Monte Carlo", "program": "The DFT code and UppASD 6.0.2", "known_error": "On insulators in our tests, it came within a quarter of the measured ordering temperature for 8 of 17, and was mostly too high."}, "notes": ["These values belong to the calculated collinear order, which may well not be the real one, and another order would have others.", "The couplings are from the energies of collinear orders, with the relaxed crystal held. 12 runs were made, in cells of up to 160 atoms. The k-meshes have 8 to 18 points.", "The model leaves out anisotropy, which can hold a collinear order against a small gain.", "The Curie–Weiss temperature is much rougher than an ordering temperature, and can have the wrong sign where couplings compete.", "A coupling's neighbours are the number of such pairs that an atom of its first site has, on average.", "With the same couplings, quantum spins S would have mean-field and Curie–Weiss temperatures (S + 1)/S times as large as these classical ones.", "For Cr, Mn, Fe and Ni, r²SCAN's couplings are about 1.2 to 2.2 times too strong (judging by Alaei et al., arXiv:2504.15764). Classical spins order too low, which partly hides that in the temperature.", "An element's sites are numbered as they come in the structure.", "The remaining notes are on the crystal's structure and ground state.", "Without a U, the gap in r²SCAN+rVV10 of a compound with moments on an open d shell can be several times too narrow.", "r²SCAN+rVV10 can choose the wrong magnetic order, or give one to a crystal that really has none."], "caution": "The crystal's structure or ground state is in some doubt; see the notes after the results.", "structure": {"cell": {"a": 6.998, "b": 10.421, "c": 10.348, "alpha": 111.05, "beta": 90.03, "gamma": 102.02}, "sites": [["N", "2i", 0.0189, 0.0199, 0.6446], ["H", "2i", 0.0397, 1.0042, 0.2723], ["H", "2i", 0.0863, 0.1899, 0.4899], ["H", "2i", 0.0827, 0.3224, 0.8307], ["H", "2i", 0.1375, 0.8209, 0.328], ["H", "2i", 0.1556, 0.0907, 0.6798], ["H", "2i", 0.1589, 0.8092, 0.7971], ["H", "2i", 0.1605, 0.8508, 0.5782], ["H", "2i", 0.2618, 0.4083, 0.3343], ["H", "2i", 0.2638, 0.9947, 0.4333], ["H", "2i", 0.2639, 0.1453, 0.1793], ["H", "2i", 0.2893, 0.9668, 0.8357], ["H", "2i", 0.3221, -0.0058, 0.1455], ["H", "2i", 0.3152, 0.3998, 0.4769], ["H", "2i", 0.3301, 0.7637, 0.9405], ["H", "2i", 0.4069, 0.5601, 0.2234], ["H", "2i", 0.4365, 0.2687, 0.5899], ["H", "2i", 0.4314, 0.6343, 0.4766], ["Ni", "1a", 0, 0, 0], ["Ni", "1g", 0, 0.5, 0.5], ["C", "2i", 0.0516, 0.8889, 0.5354], ["C", "2i", 0.1227, 0.9188, 0.4091], ["C", "2i", 0.1181, 0.5296, 0.7323], ["C", "2i", 0.1642, 0.4218, 0.9042], ["C", "2i", 0.1962, 0.5416, 0.8702], ["C", "2i", 0.2033, 0.2967, 0.064], ["C", "2i", 0.2367, 0.4282, 0.0319], ["C", "2i", 0.3012, 0.6697, 0.9657], ["C", "2i", 0.344, 0.5561, 0.1261], ["C", "2i", 0.3761, 0.6774, 0.0938], ["C", "2i", 0.4945, 0.1867, 0.8115], ["O", "2i", 0.0225, 0.4118, 0.648], ["O", "2i", 0.1034, 0.1854, 0.9734], ["O", "2i", 0.1463, 0.6361, 0.6957], ["O", "2i", 0.1588, 0.9098, 0.8405], ["O", "2i", 0.2123, 0.0425, 0.1577], ["O", "2i", 0.2611, 0.4593, 0.436], ["O", "2i", 0.278, 0.3036, 0.1783], ["O", "2i", 0.391, 0.1889, 0.7126], ["O", "2i", 0.4462, 0.2952, 0.508], ["O", "2i", 0.4916, 0.0778, 0.8391]], "relaxed_in": "r²SCAN+rVV10", "starting_structure": "a measured one from the Crystallography Open Database"}, "values": {"curie_temperature_K": null, "mean_field_temperature_K": null, "curie_weiss_temperature_K": -0.58, "model_keeps_the_order": false, "magnon_bandwidth_meV": null, "mean_spins_with_what_they_induce_μB": {"Ni1": 2.0, "Ni2": 2.0}, "chief_couplings": [{"pair": "Ni1–Ni2", "distance_Å": 5.88, "neighbours": 2, "spins": "opposed", "J_meV": -0.07}, {"pair": "Ni1–Ni2", "distance_Å": 8.56, "neighbours": 2, "spins": "opposed", "J_meV": 0.0}, {"pair": "Ni2–Ni2", "distance_Å": 7.0, "neighbours": 2, "spins": "parallel", "J_meV": -0.01}]}, "ground_state": {"method": "r²SCAN+rVV10", "program": "dft", "energy_above_hull_meV_per_atom": 106, "magnetic_order": "ferrimagnetic", "kind_of_order_is_decided_in_this_method": false}, "notes_on_the_results": {"notes": ["They are fitted to E = −Σ J e·e over pairs of unit vectors, so a positive J favours parallel spins. There are 5 couplings, out to 8.6 Å, which take in those of longer bonds. Of the couplings, 2 are too small to tell from none, and taken as none. The fit misses the energies by 0.00 meV per spin, where those energies span 0.16 meV per spin.", "All of one atom's couplings add up to: Ni1 +0.14, Ni2 +0.12 meV. In such a sum each counts as positive where it favours this order. In the model, parallel spins lie 0.14 meV per spin above this order, with the structure held.", "Cooled in UppASD, the model ends in another collinear order, 0.02 meV per spin below this order. That gain is 23.9% of the cooled state's energy. In that state the Ni2–Ni2 pairs at 7.00 Å that are parallel in this order have a mean cosine of −1.00, and the Ni1–Ni2 pairs at 8.56 Å that are opposed in this order have a mean cosine of +1.00.", "In a classical Monte Carlo (UppASD) the cooled state orders at 0.28 K, against 0.65 K in mean field. Since that state isn't the collinear order that was calculated, neither of its temperatures is given as a value.", "The remaining notes are on the crystal's structure and ground state.", "The magnetic order is undecided, since the lowest states are too close to rank with confidence."]}, "run_times": {"this_property": ["r²SCAN+rVV10 single point, 12 runs (spin-polarised): from 19 s (80 atoms, 18 k-points) to 45 s (160 atoms, 8 k-points) on 16 vCPUs, summing to 6.3 min.", "UppASD, classical Heisenberg Monte Carlo temperature scan with the model's ground state (2 spins and 5 couplings per cell, supercells of some thousands of spins): 40 s on 16 vCPUs (AMD EPYC).", "Together these used 1.9 vCPU-hours."]}}